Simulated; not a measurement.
{"material": "amorphous Ge₁₇As₈Se₇₅", "nominal_atomic_percent": {"As": 8.0, "Ge": 17.0, "Se": 75.0}, "how_its_cells_were_made": "A learned potential (a NEP) cooled 6 melts of about 100 atoms (starting temperature 1200 K) at 0.7 K/ps, under 0.3 GPa, and another, PET-MAD, annealed them. VASP, in r²SCAN+rVV10 without spin, then relaxed each glass's atoms and volume at 0 K. The melts were cooled under a load, which was chosen to bring six trial glasses near their measured densities. So fast a quench leaves more disorder than a real glass has, and the composition may really crystallise or unmix.", "cell": "Number 2 of 6. One cell's values scatter about the glass's.", "atoms_in_the_cell": {"As": 8, "Ge": 17, "Se": 75}, "structure": {"method": "A learned potential's quench, last relaxed in r²SCAN+rVV10 by our DFT code.", "cubic_cell_side_angstrom": 14.49, "positions_angstrom": {"As": [[13.68, 5.71, 1.12], [1.88, 7.43, 6.09], [10.25, 5.69, 14.19], [9.12, 2.71, 12.25], [5.85, 6.52, 13.27], [1.69, 2.99, 0.15], [6.45, 2.83, 7.94], [2.02, 11.19, 12.7]], "Ge": [[0.23, 5.2, 8.42], [9.3, 10.93, 11.73], [2.83, 11.5, 8.96], [10.66, 8.63, 9.04], [6.25, 13.83, 5.53], [9.17, 13.92, 13.31], [7.5, 7.83, 4.75], [5.45, 7.38, 2.14], [13.81, 13.72, 3.74], [7.95, 10.83, 4.48], [5.57, 13.96, 8.55], [1.98, 11.13, 5.97], [7.06, 8.79, 11.23], [11.55, 11.02, 4.31], [0.51, 2.83, 11.15], [8.52, 5.63, 7.42], [11.8, 12.48, 0.98]], "Se": [[0.26, 0.96, 9.69], [12.71, 0.06, 10.4], [5.74, 4.07, 13.29], [1.42, 3.25, 7.58], [13.0, 5.79, 6.89], [8.61, 9.91, 9.6], [6.21, 1.37, 9.83], [3.66, 6.0, 1.34], [0.54, 9.35, 5.41], [2.68, 12.52, 4.11], [10.88, 9.41, 12.61], [10.88, 4.08, 1.46], [7.81, 3.4, 14.16], [13.12, 12.31, 5.54], [4.53, 12.61, 10.22], [11.98, 9.73, 7.44], [6.0, 12.07, 3.95], [0.83, 2.37, 3.22], [0.98, 12.54, 2.51], [3.67, 4.29, 4.59], [8.51, 1.3, 3.18], [9.82, 13.13, 11.12], [12.25, 9.21, 10.73], [10.81, 0.65, 5.89], [13.06, 12.65, 13.47], [2.82, 3.29, 11.15], [6.87, 14.24, 12.81], [2.56, 4.65, 13.03], [3.14, 2.21, 3.62], [10.8, 4.42, 12.21], [3.53, 4.03, 6.94], [1.91, 6.41, 2.84], [5.3, 9.68, 1.4], [6.31, 6.33, 7.96], [1.59, 7.15, 8.46], [12.05, 14.43, 2.32], [1.17, 12.6, 7.7], [14.35, 10.64, 13.63], [0.2, 5.85, 5.26], [10.49, 1.33, 13.73], [12.13, 1.9, 7.35], [8.85, 3.34, 7.89], [1.5, 10.28, 10.52], [9.65, 12.44, 4.43], [8.32, 9.1, 2.9], [4.21, 14.38, 6.66], [7.65, 9.49, 6.45], [4.69, 0.86, 1.17], [11.36, 8.88, 5.33], [9.44, 12.31, 0.53], [14.29, 2.23, 13.36], [4.25, 6.68, 11.19], [2.74, 0.91, 14.21], [12.24, 10.44, 2.11], [3.83, 10.24, 7.2], [2.56, 9.04, 13.6], [0.3, 7.72, 1.75], [10.11, 2.41, 4.4], [5.19, 7.41, 4.51], [5.83, 4.59, 9.46], [7.54, 13.2, 7.43], [2.99, 9.89, 1.27], [8.86, 5.91, 5.09], [11.19, 1.68, 9.5], [14.45, 1.13, 5.0], [12.33, 6.9, 14.0], [6.56, 1.47, 4.48], [7.28, 10.5, 12.87], [13.81, 4.81, 10.58], [4.78, 8.9, 10.69], [12.02, 5.56, 2.86], [10.25, 6.32, 8.98], [7.34, 6.35, 1.34], [5.72, 13.5, 0.24], [7.83, 6.68, 11.87]]}}, "density": {"method": "The volume that VASP's r²SCAN+rVV10 gave after the learned potential's quench.", "known_error": "It was about 4% under the measured density in 32 chalcogenide glasses and films.", "g_per_cm3": 4.23}, "thermal_conductivity": {"method": "Calculated by the harmonic theory of Allen and Feldman, in r²SCAN+rVV10 without spin, by our plane-wave PAW DFT code. That relaxed the cell's atoms again at its volume, to 0.003 eV/Å, and found its force constants by perturbation theory, at 300 eV and Γ. They were interpolated to 4×4×4 wavevectors, with the long-ranged forces of the Born charges. A mode's diffusivity sums its couplings to the others by the heat flux, and we gave that sum's delta function a Gaussian's standard deviation of 0.38 meV, which is four spacings of the lower half of the modes. The modes have Bose–Einstein statistics, and the structure is frozen at every temperature. Anharmonicity, the long free paths of sound waves, any electrons' heat and a film's interfaces are left out.", "known_error": "It usually reads low, and it failed its check on changes. For about 35 chalcogenide glasses and films at room temperature, it gave a median of about 0.75 of the measured value, and 0.6 to 1.15 for eight in ten. Most bulk selenides read about 0.7, as did Ge₂Sb₂Te₅, the best-measured film, while one laboratory's films and two Te-rich glasses mostly read high. It followed the changes among bulk Ge–Ga–Se glasses, but among like tellurides it did worse than assuming none. Other temperatures are unchecked, and many such glasses soften or crystallise below 600 K.", "at_300_k_w_per_m_k": 0.144, "along_x_y_and_z_at_300_k_w_per_m_k": [0.148, 0.139, 0.144], "by_temperature_w_per_m_k": {"100 K": 0.13, "150 K": 0.137, "200 K": 0.141, "250 K": 0.143, "300 K": 0.144, "400 K": 0.145, "500 K": 0.145, "600 K": 0.146}}, "dielectric_response": {"method": "Perturbation theory in r²SCAN+rVV10 by our DFT code, on one shifted k-point, with the ions' part from the harmonic modes at Γ. One soft mode can dominate that part in a cell.", "known_error": "These weren't checked against measurements, and defect levels in a quenched cell's gap can inflate them. In 99 chalcogenide cells the electronic constant was a median 6% above that of a method in VASP, and the static one 9%.", "electronic_dielectric_constant": 6.88, "static_dielectric_constant": 10.6, "mean_born_charges_e": {"As": 1.52, "Ge": 2.47, "Se": -0.72}}, "run_times": ["r²SCAN+rVV10 relaxation, perturbation theory with a field and Allen–Feldman sums in our DFT code (100 atoms): 1,003 s on 16 vCPUs (AMD EPYC)."]}